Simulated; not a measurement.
{"formula": "Tl2MnZr2Te6", "space_group": "C2/m", "property": "altermagnetism and spin splitting", "method": {"name": "r²SCAN+rVV10", "program": "dft", "known_error": "Its classing of a given order agreed with a second analysis for all 137 antiferromagnets in our tests, so it is as sure as the calculated order and structure."}, "notes": ["These values belong to the calculated collinear order, which may well not be the real one, and another order would have others.", "The values leave out spin–orbit coupling.", "The remaining notes are on the crystal's structure and ground state.", "The ground state's band edges weren't searched for again with spin–orbit coupling, so its gap with that may be too wide. The ground state's two gaps alone don't show whether spin–orbit coupling has inverted the bands.", "Without a U, the gap in r²SCAN+rVV10 of a compound with moments on an open d shell can be several times too narrow.", "With spin–orbit coupling a gap in r²SCAN+rVV10 is usually too narrow, unless the bands are inverted, so it needn't be nearer the real one than the gap without.", "r²SCAN+rVV10 can choose the wrong magnetic order, or give one to a crystal that really has none."], "values": {"is_altermagnet": false, "largest_spin_moment_within_a_sphere_μB": 4.41}, "structure": {"cell": {"a": 7.149, "b": 12.369, "c": 8.45, "beta": 106.6}, "sites": [["Tl", "4g", 0, 0.1679, 0], ["Mn", "2c", 0, 0, 0.5], ["Zr", "4h", 0, 0.331, 0.5], ["Te", "4i", 0.2661, 0, 0.2947], ["Te", "8j", 0.2387, 0.1643, 0.7079]], "relaxed_in": "r²SCAN+rVV10", "starting_structure": "a calculated one from the Alexandria database"}, "ground_state": {"method": "r²SCAN+rVV10", "program": "dft", "energy_above_hull_meV_per_atom": 31, "magnetic_order": "antiferromagnetic"}, "notes_on_the_results": {"notes": ["In the calculated order, spins are opposed in 2/3 of the Mn–Mn pairs at 7.15 Å and in all at 8.45 Å. The real crystal's pattern can be another.", "It isn't an altermagnet, since a translation takes one spin's atoms to the other's, which makes the two spins' bands the same at every k-point. None of the orders that were searched is one."]}}